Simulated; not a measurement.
{"formula": "BaRh2Si9", "space_group": "C2/c", "property": "point defect", "of": {"defect": "Sb on Si's site", "site": ["Si", "4e", 0, 0.7504, 0.25]}, "method": {"name": "DD-RSH-CAM supercell at one k-point, with the atoms held where r²SCAN left them after a search in PBEsol, and corrected for its size", "program": "VASP 6.6.1, with our DFT code for the band gap and the permittivities, and pydefect 0.10.1 for the correction", "known_error": "Seventeen donors' levels were 0.19 eV from measured ones on average, but the six deeper than 0.1 eV were 0.4 off and the worst 1.7."}, "notes": ["Only the nearest neighbours are listed, so longer bonds may be left out.", "A shallow level's depth isn't the hybrid's own, since the model takes its mass and permittivity from the study in r²SCAN.", "The remaining notes are on the crystal's structure and ground state.", "In an intermetallic compound, boride, carbide or silicide of a transition metal, the gap in r²SCAN can be too wide as well as too narrow."], "caution": "Some of these results are doubtful; see the notes after them.", "values": {"host_band_gap_eV": 0.17, "stable_charges": [1, 0], "further_charges_may_be_stable": true, "transition_levels": [{"charges": "+1/0", "above_valence_band_eV": 0.17, "below_conduction_band_eV": 0.0, "kind": "shallow donor"}]}, "structure": {"cell": {"a": 6.235, "b": 21.366, "c": 6.249, "beta": 90.36}, "sites": [["Ba", "4e", 0, 0.1869, 0.25], ["Rh", "4e", 0, 0.569, 0.25], ["Rh", "4e", 0, 0.9318, 0.25], ["Si", "4e", 0, 0.7504, 0.25], ["Si", "8f", 0.0006, 0.3402, 0.5248], ["Si", "8f", 0.1264, 0.0435, 0.1113], ["Si", "8f", 0.128, 0.4555, 0.3889], ["Si", "8f", 0.2267, 0.159, 0.7528]], "relaxed_in": "r²SCAN", "starting_structure": "a calculated one from the Materials Project"}, "ground_state": {"method": "r²SCAN", "program": "our DFT code", "energy_above_hull_meV_per_atom": 11, "magnetic_order": "none"}, "notes_on_the_results": {"notes": ["Those differ slightly, which adds to the error of any difference between the runs, and can by itself fail a check.", "Charges from +1 to −1 were calculated, in a supercell of 96 atoms whose images lie 12.5 Å apart. There, at one mean-value k-point, away from Γ, VASP relaxed eleven defect structures with PBEsol, and then, with r²SCAN, the best at each charge that the defect held. A relaxation stops, often at its first step in the second functional, once it is predicted to gain under 4 meV more in the first or 8 meV in the second, and that gain is counted. One that runs out of steps may have up to 50 meV left. The size correction (after Kumagai and Oba) uses a static permittivity of 30 to 45 by axis, from our DFT code's perturbation theory with r²SCAN. That functional gives this crystal a direct gap of only 0.30 eV, so the permittivity is a rough one, from a coarse k-mesh that avoids the points of high symmetry. Of three sites it is on the one that is lowest at a charge of +1, by 0.27 and 0.35 eV in PBEsol. Its other charges were started only there, and on another site its levels may differ. Of the five sites that Si has, only three were calculated.", "VASP then ran DD-RSH-CAM on two of the defect's structures and on the perfect cell, with the atoms held. Those are the states that were stable in r²SCAN or might become so, and the hybrid hasn't tested any other charge. The valence-band top is the perfect cell's highest level, moved by r²SCAN's step from its k-point to the true top, and the gap of 0.2 eV is DD-RSH-CAM's by our DFT code. DD-RSH-CAM's share of exact exchange falls from 100% at short range to 4% at long range, which is the inverse of the crystal's electronic permittivity, and is half way between at 0.4 Å. Where a band edge is made of d levels whose shell isn't full, DD-RSH-CAM's gap can be far too wide: by 1 to 3 eV in the monoxides from MnO to NiO (Liu et al., 2020, J. Phys.: Condens. Matter 32, 015502). In our tests it is 0.7 eV too wide in TiO₂, whose shell is empty, and in LiCoO₂, whose cobalt has no moment, it is 6.5 eV where HSE06 gives 4.2.", "As the Fermi level rises through the gap, the defect's charge goes from +1 to 0. (+1/0) is shallow: no deeper state of its electron was found, and a hydrogen-like model with a calculated band mass of 0.64 free-electron masses binds it by under 0.01 eV. No negative state was found to be stable in the gap.", "Counting from the valence-band top, the study from r²SCAN's energies, in HSE06's gap of 0.3 eV, has (+1/0) shallow, under 0.01 eV from the conduction-band bottom by a hydrogen-like model.", "At a charge of +1, it has 4 Si at 2.62 Å, where Si had 4 Si at 2.39 Å.", "In DD-RSH-CAM some of the charge is in a band at a charge of 0, so that state is left out.", "This method can miss carriers that trap themselves on low-spin Co in its oxides, so it may miss one on Rh here, and a shallow level may in truth be deep. At a charge of −1 the extra electrons spread widely from each of the search's usual starting structures that settled in PBEsol, whose conduction band lies too low. So three distorted starting structures were relaxed again at a k-point where that band lies 0.21 eV higher. None gave a settled structure with those electrons localised in the gap. A DX centre isn't ruled out.", "These further numbers aren't settled. A state at a charge of 0 isn't counted, since some of the charge is in a band. If it is counted, then by DD-RSH-CAM's own states, at +1 and 0, (+1/0) lies 0.18 eV inside the conduction band. The energy of so spread an electron depends on the cell. At its one k-point, the perfect crystal's lowest empty level lies 0.32 eV above the conduction-band bottom, and the electron gains up to 0.06 eV by exchange with itself."]}, "run_times": {"this_property": ["Our DFT code, r²SCAN DFPT permittivity and Born charges with their ground state (24 atoms, 96 k-points, further k-points of its own for the field's response): 3.2 min on 16 vCPUs (AMD EPYC 9R45).", "Our DFT code, RPA@r²SCAN dielectric matrix at one q-point with its ground state (24 atoms, 3 k-points, 1,737 empty bands, 150 eV screening cutoff): 1.7 min on 16 vCPUs (Intel Xeon).", "Our DFT code, DD-RSH-CAM single point (24 atoms, 36 k-points): 2.1 min on 32 vCPUs (Intel Xeon).", "Our DFT code, DD-RSH-CAM's screened stand-in single point with band energies, 3 runs (24 atoms, 36 k-points): from 2.9 min (bands at 5 k-points) to 4.9 min (bands at 10 k-points) on 32 vCPUs (Intel Xeon), summing to 12 min.", "Our DFT code, r²SCAN single point (24 atoms, 24 k-points): 6 s on 4 vCPUs (AMD EPYC 9R45).", "Our DFT code, HSE06 single point with band energies, 3 runs (24 atoms, 36 k-points): from 2.4 min (bands at 5 k-points) to 3.9 min (bands at 10 k-points) on 32 vCPUs, summing to 8.8 min.", "Our DFT code, r²SCAN single point with band energies (24 atoms, 48 k-points, bands at 4 k-points): 24 s on 4 vCPUs (Intel Xeon Platinum 8375C).", "Our DFT code, r²SCAN DFPT permittivity and Born charges with their ground state (24 atoms, 36 k-points): 35 min on 4 vCPUs (Intel Xeon).", "Our DFT code, r²SCAN DFPT Γ-point phonons with their ground state (24 atoms, 36 k-points): 3.8 min on one H100 GPU.", "pydefect, finite-size charge corrections, 11 runs: 2 to 4 s each on 4 vCPUs, summing to 27 s.", "Its runs, timed or not, include those on the perfect crystal, and the semilocal search for the defect's structures."]}}